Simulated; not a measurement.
{"material": "amorphous SiO₂/largely crystalline HfO₂ with an oxide layer of Ti, at 10.9×10¹⁴ cations/cm²", "family": "thinner and thicker dipole layers between amorphous silica and largely crystalline hafnia", "design": {"dopant": "Ti", "codopant": null, "share": 50, "cations": 12}, "added_cations_1e14_per_cm2": {"Ti": 10.88}, "method": "Learned potentials made this structure. NEP89 quenched the two films, and PET-MAD relaxed them, and then, with every mass set to 25 u, melted the middle of the stack at 5000 K, held it at 3200 K for 4.5 ps, cooled it to 1400 K in 9 ps and then to 100 K, and relaxed it. r²SCAN at 500 eV (PAW, Γ point, dipole correction) then relaxed it for up to 12 steps, towards 0.12 eV/Å. Atoms tagged 0 stayed where the potentials put them, and those tagged 2 moved as one body. The undoped stacks' and crystalline oxides' values were calculated beforehand in the DFT code, with the same PAW files. A threshold shift is the vacuum step of a blank, which is the same stack with a layer of HfO₂, less this stack's. The blank's layer has as many cations as this one. What HSE06 adds to the blank is taken from a blank with eight. No cell was tested for whether bonds still join the silica to the hafnia.", "check_against_measurements": "At this dose the method failed its check. With La, Al and Y, mean shifts from the blank were 0.37 V off, where predicting no shift gives 0.29, though the three came out in the measured order. From the stack with no layer, which wasn't the check's zero, they were 0.20 V off. The measured values were interpolated or scaled from other doses, and the other elements and quantities are unchecked at this one. Measured with Ti alone, in other stacks: about +0.25 V for 1 nm of its oxide (Maeng et al., Applied Physics Letters 96, 082905, 2010).", "limits": "There is no silicon channel, gate metal or fixed charge, and the layer was put at the interface by hand. The potentials have no explicit long-range electrostatics. PET-MAD's energies favour large dipoles more than r²SCAN's do, so it probably exaggerates differences between layers. The slab's free faces can set its gap. The melt's height is fixed by an assumed volume for each oxide, which the added thickness mostly repeats.", "note": "This is one small glass. Its step scatters from glass to glass by 0.6 to 1.2 V, depending on the layer, so only the mean of many is a prediction. A state's shares are as the DFT code divides it among the atoms, and another division would give other shares.", "zero_of_the_shifts": "The blank only adds HfO₂ to HfO₂, which should shift nothing, yet its vacuum step lies 0.41 ± 0.05 V from that of the stack with no layer, for an unknown cause. So the zero of these shifts is unsure by about that much, and those from the blank were mostly more negative than the measured ones. This layer's mean shift is negative from the blank and positive from the stack with no layer, so the calculation doesn't show which way it moves a threshold.", "threshold_shift_of_all_cells_V": {"mean": -0.198, "standard_error": 0.073, "cells": 126, "mean_from_the_stack_with_no_layer": 0.211}, "r2SCAN": {"vacuum_step_hafnia_less_silica_eV": -1.046, "slab_gap_eV": 2.874, "highest_filled_state_shares": {"O": 0.95, "Si": 0.0, "Hf": 0.04, "Ti": 0.01}, "lowest_empty_state_shares": {"O": 0.23, "Si": 0.01, "Hf": 0.02, "Ti": 0.74}, "threshold_shift_V": -0.423, "largest_force_left_eV_per_angstrom": 0.065, "dopants": {"Ti": {"effective_coordination_number": 4.73, "oxygen_bond_angstrom": 1.894, "share_of_its_oxygens_on_Si": 0.26, "share_of_its_oxygens_on_Hf": 0.6}}, "Si_O_Si_bridges": 40, "oxygens_on_one_Si": 16, "O_O_bonds": 0}, "structure_from_the_learned_potentials": {"cell_angstrom": [10.5, 10.5, 30.0], "elements": "O O Si O O O O O O O Si O O O Si Si O O Si Si O O Si Si O O Si O Si Si O Si Si Si Si Si O Si Si O Si O Si O O O O O Si O O O O O O Si O O O O O O O Si O O Si O O O O O O Hf Hf Hf O O O Hf O O O O O Hf O O O Hf Hf Hf O O O Hf O O O O O Hf O O O O O O O Hf O O O O Hf O Hf O O Hf Hf O O O Hf O O O O O Hf O Hf Hf Hf Hf O Hf O O O Hf O Hf O O Ti O Ti O O O Ti O Ti O O O Ti O O O Ti O O O O Ti O Ti Ti O Ti O Ti O O O O Ti", "tags": "101000101101001011110110100000111000111111111010111100001000001000010111221122212111221111121222212112122121221211111212211122222221111211122221111111111111111111111111111111111111", "positions_angstrom": [[8.504, 8.716, 10.017], [10.096, 2.97, 6.036], [0.133, 0.732, 10.971], [10.276, 7.886, 8.159], [8.275, 9.634, 7.516], [0.673, 5.413, 7.278], [8.189, 4.285, 10.463], [6.567, 9.819, 5.371], [1.187, 6.41, 9.734], [9.898, 10.112, 11.842], [7.968, 6.648, 6.385], [3.696, 4.077, 13.657], [10.433, 0.871, 7.581], [6.603, 4.826, 8.377], [2.116, 5.011, 17.281], [10.237, 1.318, 6.026], [7.086, 6.165, 18.387], [4.505, 1.474, 18.985], [6.256, 1.171, 11.038], [1.686, 5.074, 10.475], [8.426, 7.992, 5.529], [3.472, 2.299, 11.093], [5.196, 7.688, 13.243], [3.906, 7.888, 7.935], [3.844, 6.757, 13.352], [9.047, 0.356, 5.402], [1.273, 0.52, 8.412], [5.052, 3.951, 6.556], [8.095, 9.594, 5.903], [8.754, 8.41, 8.468], [5.433, 4.767, 10.733], [4.388, 9.426, 10.728], [3.107, 2.74, 9.564], [2.573, 0.771, 5.872], [4.541, 2.48, 7.006], [5.128, 10.182, 6.036], [3.118, 10.145, 11.471], [9.773, 4.727, 14.269], [8.476, 9.452, 11.464], [5.137, 8.605, 11.913], [6.667, 4.097, 9.876], [5.285, 0.156, 10.197], [2.806, 1.132, 12.036], [2.675, 4.278, 9.461], [2.596, 5.352, 11.772], [2.347, 10.496, 7.307], [6.534, 2.462, 10.089], [4.578, 6.407, 7.786], [9.574, 3.516, 10.056], [0.345, 4.213, 10.777], [6.139, 6.384, 12.878], [9.66, 1.928, 10.445], [7.896, 7.128, 7.954], [5.435, 1.147, 6.718], [3.135, 2.264, 6.21], [9.962, 4.317, 6.998], [7.512, 0.225, 11.373], [4.354, 2.448, 8.613], [2.32, 7.533, 7.696], [6.473, 6.124, 6.028], [8.878, 5.3, 6.275], [1.109, 0.936, 5.191], [4.021, 8.475, 9.469], [0.96, 6.769, 8.172], [9.624, 3.639, 8.445], [4.681, 8.892, 6.921], [5.628, 5.337, 7.179], [1.852, 1.901, 9.03], [3.78, 10.468, 5.112], [0.809, 7.216, 13.664], [8.976, 5.683, 13.142], [0.767, 10.294, 9.753], [5.712, 5.694, 22.877], [6.966, 2.192, 24.459], [8.336, 5.764, 16.781], [5.607, 2.436, 20.526], [8.435, 5.696, 23.064], [5.712, 2.192, 22.876], [5.674, 0.443, 24.833], [2.112, 5.555, 13.896], [5.673, 7.448, 24.833], [8.615, 4.003, 17.566], [6.881, 7.194, 20.844], [4.513, 9.191, 19.316], [0.42, 3.944, 24.825], [9.551, 7.444, 23.352], [9.981, 5.757, 15.516], [8.902, 7.64, 17.484], [6.915, 4.374, 20.632], [8.663, 0.521, 19.204], [8.46, 7.488, 19.553], [6.969, 9.19, 24.459], [7.544, 1.938, 20.163], [3.187, 2.195, 23.073], [5.715, 9.189, 22.875], [9.549, 3.944, 23.351], [0.42, 0.443, 24.826], [3.59, 4.351, 17.305], [8.436, 9.193, 23.065], [3.081, 8.843, 15.155], [7.47, 9.439, 19.793], [4.299, 7.447, 23.363], [1.763, 3.928, 20.65], [8.116, 7.442, 24.882], [2.861, 3.944, 24.885], [4.417, 7.484, 21.25], [5.673, 3.946, 24.834], [9.953, 2.284, 19.187], [8.114, 3.944, 24.877], [1.711, 9.193, 24.458], [7.066, 0.813, 17.743], [0.419, 7.444, 24.826], [1.863, 1.54, 18.984], [1.891, 6.022, 18.574], [8.522, 3.827, 19.51], [4.6, 5.825, 19.441], [0.805, 2.21, 20.787], [0.462, 5.688, 22.869], [2.127, 9.27, 19.264], [1.713, 5.692, 24.457], [6.968, 5.694, 24.458], [1.94, 1.429, 16.293], [9.853, 0.401, 21.081], [6.043, 3.992, 13.207], [9.55, 0.445, 23.353], [3.184, 9.196, 23.073], [2.86, 0.445, 24.888], [3.185, 5.696, 23.071], [0.459, 2.192, 22.871], [8.116, 0.443, 24.88], [4.3, 0.445, 23.364], [4.76, 0.463, 21.197], [3.276, 7.45, 19.373], [0.682, 9.171, 20.764], [5.8, 9.026, 20.813], [4.301, 3.946, 23.361], [1.322, 10.256, 14.341], [5.344, 5.152, 17.652], [1.779, 7.312, 20.807], [0.461, 9.189, 22.871], [8.432, 2.193, 23.064], [1.713, 2.194, 24.457], [2.859, 7.444, 24.886], [0.695, 5.572, 20.68], [4.401, 10.497, 16.533], [4.358, 7.314, 17.313], [10.028, 9.104, 17.115], [0.672, 4.178, 13.754], [1.174, 8.557, 14.9], [3.336, 1.333, 13.595], [9.553, 5.686, 19.461], [6.446, 5.114, 15.895], [4.678, 5.138, 12.362], [5.581, 8.435, 14.609], [5.684, 5.664, 20.932], [2.027, 0.429, 21.166], [8.233, 8.389, 12.654], [7.75, 6.892, 14.972], [7.165, 5.162, 14.133], [1.006, 3.797, 17.355], [9.786, 3.852, 21.237], [8.45, 3.856, 14.643], [4.579, 8.692, 16.15], [5.96, 3.318, 18.336], [9.891, 9.138, 19.138], [5.332, 2.224, 15.532], [1.171, 8.639, 16.804], [9.117, 7.446, 13.942], [9.888, 0.494, 17.401], [2.815, 0.372, 15.2], [3.24, 0.222, 19.746], [9.741, 7.587, 21.212], [5.586, 1.639, 17.391], [4.558, 3.966, 21.285], [4.932, 2.576, 13.858], [5.669, 1.541, 12.508], [9.77, 8.763, 15.185], [2.136, 5.794, 15.839], [1.234, 1.394, 11.938], [0.78, 2.002, 17.617]]}, "structure_after_r2SCAN": {"cell_angstrom": [10.5, 10.5, 30.0], "elements": "O O Si O O O O O O O Si O O O Si Si O O Si Si O O Si Si O O Si O Si Si O Si Si Si Si Si O Si Si O Si O Si O O O O O Si O O O O O O Si O O O O O O O Si O O Si O O O O O O Hf Hf Hf O O O Hf O O O O O Hf O O O Hf Hf Hf O O O Hf O O O O O Hf O O O O O O O Hf O O O O Hf O Hf O O Hf Hf O O O Hf O O O O O Hf O Hf Hf Hf Hf O Hf O O O Hf O Hf O O Ti O Ti O O O Ti O Ti O O O Ti O O O Ti O O O O Ti O Ti Ti O Ti O Ti O O O O Ti", "tags": "101000101101001011110110100000111000111111111010111100001000001000010111221122212111221111121222212112122121221211111212211122222221111211122221111111111111111111111111111111111111", "positions_angstrom": [[8.499, 8.704, 10.008], [10.096, 2.97, 6.036], [0.134, 0.722, 10.967], [10.276, 7.886, 8.159], [8.275, 9.634, 7.516], [0.673, 5.413, 7.278], [8.202, 4.282, 10.464], [6.567, 9.819, 5.371], [1.172, 6.41, 9.73], [9.895, 10.1, 11.832], [7.968, 6.648, 6.385], [3.74, 4.112, 13.591], [10.433, 0.871, 7.581], [6.603, 4.826, 8.377], [2.121, 5.014, 17.147], [10.237, 1.318, 6.026], [7.076, 6.127, 18.266], [4.463, 1.506, 18.832], [6.274, 1.176, 10.961], [1.69, 5.069, 10.437], [8.426, 7.992, 5.529], [3.455, 2.332, 11.071], [5.241, 7.705, 13.17], [3.906, 7.888, 7.935], [3.879, 6.791, 13.264], [9.047, 0.356, 5.402], [1.273, 0.52, 8.412], [5.052, 3.951, 6.556], [8.095, 9.594, 5.903], [8.754, 8.41, 8.468], [5.442, 4.759, 10.676], [4.411, 9.45, 10.688], [3.095, 2.751, 9.538], [2.573, 0.771, 5.872], [4.541, 2.48, 7.006], [5.128, 10.182, 6.036], [3.152, 10.17, 11.437], [9.818, 4.75, 14.204], [8.469, 9.465, 11.436], [5.192, 8.644, 11.857], [6.691, 4.091, 9.851], [5.301, 0.167, 10.12], [2.813, 1.149, 12.004], [2.662, 4.286, 9.401], [2.629, 5.354, 11.709], [2.347, 10.496, 7.307], [6.567, 2.459, 10.016], [4.578, 6.407, 7.786], [9.584, 3.509, 10.054], [0.364, 4.197, 10.767], [6.171, 6.4, 12.781], [9.666, 1.923, 10.439], [7.896, 7.128, 7.954], [5.435, 1.147, 6.718], [3.135, 2.264, 6.21], [9.962, 4.317, 6.998], [7.536, 0.25, 11.303], [4.354, 2.448, 8.613], [2.32, 7.533, 7.696], [6.473, 6.124, 6.028], [8.878, 5.3, 6.275], [1.109, 0.936, 5.191], [4.022, 8.477, 9.459], [0.96, 6.769, 8.172], [9.624, 3.639, 8.445], [4.681, 8.892, 6.921], [5.628, 5.337, 7.179], [1.841, 1.911, 9.01], [3.78, 10.468, 5.112], [0.852, 7.228, 13.545], [9.028, 5.675, 13.044], [0.779, 10.289, 9.751], [5.632, 5.737, 22.706], [6.887, 2.235, 24.288], [8.339, 5.775, 16.653], [5.564, 2.474, 20.382], [8.355, 5.739, 22.893], [5.633, 2.236, 22.706], [5.595, 0.486, 24.663], [2.14, 5.575, 13.803], [5.593, 7.492, 24.662], [8.602, 3.995, 17.398], [6.814, 7.231, 20.673], [4.479, 9.222, 19.132], [0.34, 3.988, 24.654], [9.471, 7.487, 23.181], [10.019, 5.826, 15.417], [8.794, 7.711, 17.331], [6.858, 4.381, 20.511], [8.614, 0.542, 19.05], [8.399, 7.518, 19.406], [6.889, 9.234, 24.288], [7.493, 1.961, 20.001], [3.107, 2.238, 22.902], [5.636, 9.232, 22.704], [9.47, 3.987, 23.18], [0.341, 0.487, 24.655], [3.584, 4.332, 17.163], [8.357, 9.236, 22.894], [3.099, 8.832, 15.106], [7.422, 9.471, 19.649], [4.219, 7.49, 23.192], [1.683, 3.962, 20.498], [8.037, 7.485, 24.711], [2.782, 3.987, 24.714], [4.35, 7.522, 21.079], [5.594, 3.99, 24.663], [9.894, 2.324, 19.019], [8.034, 3.987, 24.706], [1.632, 9.236, 24.288], [7.045, 0.827, 17.589], [0.34, 7.487, 24.655], [1.803, 1.581, 18.846], [1.882, 6.016, 18.436], [8.447, 3.859, 19.342], [4.563, 5.858, 19.275], [0.733, 2.248, 20.631], [0.383, 5.731, 22.698], [2.086, 9.307, 19.122], [1.633, 5.735, 24.286], [6.889, 5.737, 24.288], [1.906, 1.392, 16.196], [9.792, 0.444, 20.913], [6.086, 4.005, 13.088], [9.47, 0.488, 23.182], [3.105, 9.24, 22.902], [2.781, 0.488, 24.717], [3.106, 5.739, 22.9], [0.38, 2.235, 22.7], [8.036, 0.486, 24.709], [4.221, 0.488, 23.193], [4.694, 0.492, 21.034], [3.228, 7.476, 19.235], [0.631, 9.203, 20.603], [5.741, 9.062, 20.644], [4.222, 3.99, 23.191], [1.372, 10.226, 14.212], [5.324, 5.171, 17.498], [1.712, 7.348, 20.644], [0.382, 9.232, 22.7], [8.353, 2.236, 22.894], [1.634, 2.237, 24.286], [2.779, 7.487, 24.715], [0.625, 5.61, 20.512], [4.409, 10.542, 16.401], [4.38, 7.311, 17.179], [9.976, 9.123, 16.966], [0.715, 4.183, 13.709], [1.194, 8.545, 14.81], [3.356, 1.364, 13.55], [9.518, 5.727, 19.255], [6.431, 5.14, 15.759], [4.694, 5.162, 12.284], [5.623, 8.442, 14.543], [5.625, 5.684, 20.77], [1.966, 0.465, 21.016], [8.184, 8.395, 12.602], [7.776, 6.885, 14.852], [7.2, 5.162, 14.017], [1.002, 3.81, 17.168], [9.707, 3.9, 21.055], [8.487, 3.904, 14.6], [4.613, 8.715, 16.069], [5.948, 3.34, 18.209], [9.847, 9.159, 18.988], [5.381, 2.292, 15.423], [1.123, 8.604, 16.711], [9.145, 7.448, 13.832], [9.857, 0.505, 17.255], [2.832, 0.369, 15.128], [3.189, 0.267, 19.599], [9.678, 7.61, 21.048], [5.571, 1.671, 17.257], [4.492, 4.003, 21.109], [4.962, 2.608, 13.755], [5.681, 1.542, 12.424], [9.782, 8.783, 15.04], [2.172, 5.843, 15.732], [1.239, 1.381, 11.926], [0.719, 2.032, 17.481]]}, "run_times": ["melt and quench of 2 cells with the learned potential PET-MAD, 64 runs (180 atoms): 2,387 to 5,662 s each on 4 vCPUs (AMD EPYC, Intel Xeon).", "r²SCAN relaxation, 128 runs (180 atoms): 97 to 650 s each on 16 vCPUs (AMD EPYC, Intel Xeon).", "HSE06 single point, 4 runs (180 atoms): 464 to 600 s each on 16 vCPUs (AMD EPYC)."]}